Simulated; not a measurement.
{"formula": "HoTaO4", "space_group": "C2/c", "property": "doping limits", "method": {"name": "r²SCAN supercells of the charged native defects, at one k-point, corrected for their size, and set against HSE06's band edges", "program": "VASP 6.6.1, with our DFT code for the band edges and the permittivity, and pydefect 0.10.1 for the correction", "known_error": "Where two crystals' limits differed by 0.75 eV or more, the one with the lower value had reached the higher measured carrier density in 26 of 26 p-type pairs, mostly against three oxides, and 36 of 47 n-type ones, and in wide gaps the limits can be too hopeful by 0.7 eV or more."}, "notes": ["The limits are from vacancies of Ho, Ta and O; the vacancy of a whole TaO₄ ion; interstitial Ho, Ta and O; the antisites O on Ho, O on Ta, Ho on O, Ta on O, Ta on Ho and Ho on Ta. Net charges are in brackets, with any spin. With its electrons paired, each is taken at its usual charges, or, if it has none, at growing charges of both signs, up to one that is too great for it, and beyond 4 only as far as its ions' full charges lead. Unpaired electrons are tried where one of those states has a level for them. A listed state needn't be the defect's stable one anywhere in the gap, and at a high charge may include carriers that the host traps beside it. No molecular ion was calculated as an interstitial. The supercell has 60 atoms, and its images lie 9.8 Å apart. There, at one mean-value k-point, away from Γ, VASP relaxed 94 defect structures with PBEsol, and then, with r²SCAN, each defect's best at each charge that it held. A relaxation stops, often at its first step in the second functional, once it is predicted to gain under 4 meV more in the first or 8 meV in the second, and that gain is counted. One that runs out of steps may have up to 50 meV left. The size correction (after Kumagai and Oba) uses a static permittivity of 13 to 29 by axis.", "A limit is the Fermi level at which the first of these native defects costs nothing, and says nothing of whether a dopant dissolves or is shallow.", "The remaining notes are on the crystal's structure and ground state.", "Ho is calculated as trivalent, with its 4f electrons held in the core, so their moment and levels are left out. Its PAW file is pslibrary's, regenerated with an added f projector that was set by agreement with VASP.", "The gap in r²SCAN is usually too narrow, but the 4f levels that are left out, above all Pr's and Tb's, can really lie inside a wide gap, and make the real one narrower still.", "The ground state's values with spin–orbit coupling are our DFT code's without it, plus the changes that VASP finds in r²SCAN, since our DFT code can't add it with our PAW files that hold 4f electrons in the core."], "caution": "Some of these results are doubtful; see the notes after them.", "values": {"host_band_gap_eV": 5.72, "p_type_limit_above_valence_band_eV": 1.19, "n_type_limit_below_conduction_band_eV": 0.52, "growth_for_these_limits": "the best for each doping", "are_only_lower_bounds": true}, "structure": {"cell": {"a": 6.963, "b": 10.901, "c": 5.048, "beta": 130.83}, "sites": [["Ho", "4e", 0, 0.1312, 0.25], ["Ta", "4e", 0, 0.6026, 0.25], ["O", "8f", 0.1587, 0.2894, 0.6604], ["O", "8f", 0.2442, 0.4687, 0.2133]], "relaxed_in": "r²SCAN", "starting_structure": "a calculated one from the Materials Project"}, "ground_state": {"method": "r²SCAN", "program": "our DFT code", "energy_above_hull_meV_per_atom": 0, "magnetic_order_without_4f_moments": "none"}, "notes_on_the_results": {"notes": ["Aligned by the mean electrostatic potential, HSE06's valence-band top lies 0.71 eV below r²SCAN's, and its conduction-band bottom 0.37 eV above r²SCAN's, whose gap is 4.64 eV with the supercell's settings. These values leave out spin–orbit coupling, which narrows the ground state's gap by 0.04 eV. The 4f electrons of Ho are held in the core, so any band edge, level or trapping that they would bring is left out. HSE06 can make a gap this wide too narrow, and both limits too hopeful. In our tests the limits were up to 0.7 eV too hopeful in main-group oxides and nitrides, and the gaps fell shortest in salts, while those of titanates and a tantalate were about right. The chemical potentials are bounded by the crystal's competing phases, calculated in our DFT code with r²SCAN at 0 K, and by O₂ at 1000 K and 1 bar, with free energies from CODATA and the NIST-JANAF tables. Any lower form of its own formula is ignored.", "p-type limit: 1.19 eV, counted from the valence-band top into the gap. With the Fermi level there, the TaO₄ vacancy (3+) and Ta on Ho (2+) cost nothing. This is in the growth that favours p-type doping most, with chemical potentials, counted from the elements at 0 K, of −8.41 eV for Ho, −8.73 eV for Ta and −1.10 eV for O, in equilibrium with O₂ gas at 1000 K and 1 bar.", "In that growth, with the Fermi level at the valence-band top, the formation energies, in the order in which the donors would pin it, are −3.57 eV for the TaO₄ vacancy (3+), −2.38 eV for Ta on Ho (2+), −2.04 eV for the O vacancy (2+), −5.44 eV for Ta on O (7+), −3.51 eV for interstitial Ta (5+), −2.63 eV for Ta on O (6+, spin 1/2), −1.82 eV for Ho on O (5+), −0.55 eV for interstitial Ho (3+), −0.71 eV for interstitial Ta (4+, spin 1/2), 0.93 eV for Ta on O (5+), 0.88 eV for Ho on O (4+, spin 1/2), 3.52 eV for Ta on O (4+, spin 1/2), 4.20 eV for Ho on O (3+), 1.45 eV for the O vacancy (+, spin 1/2), 4.68 eV for O on Ta (3+), 1.60 eV for Ta on Ho (+, spin 1/2), 3.20 eV for interstitial Ho (2+, spin 1/2), 6.83 eV for Ta on O (3+), 5.02 eV for O on Ta (2+, spin 1/2), 8.08 eV for Ho on O (2+, spin 1/2), 10.35 eV for Ta on O (2+, spin 1/2), 7.44 eV for O on Ta (+, spin 1), 8.67 eV for O on Ho (+), 12.28 eV for Ho on O (+) and 14.17 eV for Ta on O (+). Around the TaO₄ vacancy (3+), its 8 nearest Ho (at first 3.48 to 3.83 Å away) move about 0.15 Å outwards, and its 4 nearest Ta (at first 3.48 to 4.04 Å away) move about 0.05 Å inwards, counted from where the ion's middle was.", "n-type limit: 0.52 eV, counted from the conduction-band bottom into the gap. With the Fermi level there, the Ho vacancy (3−) and Ho on Ta (2−) cost nothing. This is in the growth that favours n-type doping most, with chemical potentials, counted from the elements at 0 K, of −3.88 eV for Ho, 0.00 eV for Ta and −4.41 eV for O, in equilibrium with elemental Ta.", "In that growth, with the Fermi level at the conduction-band bottom, the formation energies, in the order in which the acceptors would pin it, are −1.57 eV for the Ho vacancy (3−), −1.05 eV for Ho on Ta (2−), −1.98 eV for the Ta vacancy (5−), −1.55 eV for the Ta vacancy (6−, spin 1/2), −1.21 eV for O on Ho (5−), 0.12 eV for interstitial O (2−), 1.11 eV for O on Ta (6−, spin 1/2), 1.78 eV for the Ta vacancy (4−, spin 1/2), 1.84 eV for O on Ho (4−, spin 1/2), 3.64 eV for O on Ta (5−), 6.08 eV for O on Ta (4−, spin 1/2), 4.72 eV for O on Ho (3−), 6.90 eV for Ta on O (3−), 7.40 eV for Ho on O (3−), 8.68 eV for O on Ta (3−), 3.36 eV for interstitial O (−, spin 1/2), 3.39 eV for Ho on Ta (−, spin 1/2), 7.72 eV for O on Ho (2−, spin 1/2), 7.80 eV for Ho on O (2−, spin 1/2), 5.22 eV for Ta on O (−), 11.43 eV for O on Ta (2−, spin 1/2), 8.41 eV for Ho on O (−, spin 1), 11.42 eV for O on Ho (−) and 15.50 eV for O on Ta (−, spin 1). Where a defect costs more at a greater charge, by these energies it never takes that charge with the Fermi level in the gap. For O on Ta (7−) there is only a rough estimate from PBEsol, by which it would pin the Fermi level later. Around the Ho vacancy (3−), its 8 nearest O (at first 2.28 to 2.43 Å away) move about 0.15 Å outwards.", "O on Ho (3+) and O on Ho (2+) are left out, since each doesn't hold that charge here, and takes electrons from the valence band or from distant atoms. Ta on O (2−) is left out, since it doesn't hold that charge here, and gives electrons to the conduction band or to distant atoms. Whether a defect holds a charge was tested only in PBEsol or r²SCAN, so a state that is left out might be held with the Fermi level between r²SCAN's band edge and HSE06's. One of the runs for O on Ta (3+) gave no usable energy, so a cheaper form may have been missed. A hole or an electron in a wide orbital that is made of a band's own states is taken to move with that band's edge from r²SCAN to HSE06. The formation energies above include that change, which is 1.42 eV for O on Ho (+).", "A self-trapped electron in the perfect crystal, which isn't counted here, costs nothing with the Fermi level 0.63 eV below the conduction-band bottom, so by this method it pins the Fermi level there first.", "Another form of this crystal is 3 meV per atom lower, so this one may be unstable to a distortion that this supercell can't hold."]}, "run_times": {"this_property": ["Our DFT code, r²SCAN single point (12 atoms, 75 k-points): 6 s on 4 vCPUs (AMD EPYC 9R45).", "Our DFT code, HSE06 single point with band energies (12 atoms, 45 k-points, bands at 4 k-points): 52 s on 16 vCPUs (Intel Xeon).", "Our DFT code, r²SCAN single point with band energies (12 atoms, 147 k-points, bands at 4 k-points): 11 s on 4 vCPUs (Intel Xeon 6975P-C).", "Our DFT code, r²SCAN DFPT Γ-point phonons, permittivity and Born charges with their ground state (12 atoms, 75 k-points, 144-point k-mesh for the field's response in a reduced basis, 672-point k-mesh for the sum of the electric susceptibility): 11 min on 4 vCPUs (Intel Xeon 6975P-C).", "pydefect, finite-size charge corrections, 146 runs: 1 to 4 s each on 4 vCPUs, summing to 6.1 min.", "Its runs, timed or not, include those on the perfect crystal, and any on an element, but not those behind its hull of competing phases."]}}